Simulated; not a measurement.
{"formula": "YB2C", "space_group": "Pbam", "property": "Bader charges", "method": {"name": "r²SCAN, with Bader's analysis of the density", "program": "our DFT code", "known_error": "In our tests on over 100 crystals, our DFT code's and VASP's mean charges of an element differed by 0.01 e in the median, and by about 0.3 e at most, in perchlorates, where our DFT code's match a calculation with all the electrons."}, "notes": ["Sites are numbered by element in the order of the structure's list, and are given only where an element's atoms differ by 0.05 e or more.", "A Bader charge is not an oxidation state: in a salt it's usually smaller, and in an alloy it also counts how the atoms share the space.", "Our own script averages the atoms' charges, and gives any maximum of the density on a bond between two like atoms of a non-metal or metalloid to those atoms.", "Electrons between the atoms, as in an electride, count as an atom's unless the density has a maximum there."], "structure": {"cell": {"a": 6.732, "b": 6.838, "c": 3.74}, "sites": [["Y", "4g", 0.1881, 0.1931, 0], ["B", "4h", 0.097, 0.9054, 0.5], ["B", "4h", 0.1521, 0.4671, 0.5], ["C", "4h", 0.0417, 0.6773, 0.5]], "relaxed_in": "r²SCAN", "starting_structure": "a calculated one from the Materials Cloud three-dimensional crystals database, as copied in the data set Massive Atomic Diversity"}, "values": {"mean_charges_e": {"Y": 1.76, "B": 0.38, "C": -2.52}, "charges_of_unlike_sites_e": {"B1": 0.1, "B2": 0.66}, "mean_basin_volumes_Å3": {"Y": 13.4, "B": 7.7, "C": 14.2}}, "ground_state": {"method": "r²SCAN", "program": "our DFT code", "energy_above_hull_meV_per_atom": 0, "magnetic_order": "none"}, "run_times": {"this_property": ["Our DFT code, r²SCAN single point with Bader charges (16 atoms, 504 k-points): 9 s on 16 vCPUs (AMD EPYC)."]}}